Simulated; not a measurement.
{"material": "amorphous Si₈₀Zn₁₂P₈ oxide", "nominal_atomic_percent": {"O": 65.75, "P": 2.74, "Si": 27.4, "Zn": 4.11}, "how_its_cells_were_made": "The learned potential PET-MAD-S 1.6 cooled 6 melts of about 100 atoms (starting temperature 4200 to 4500 K) at 91 to 99 K/ps, with its pressure corrected to DFT's, to 45% of their starting temperature, and then to 300 K in a few ps. VASP, in r²SCAN+rVV10 without spin, then relaxed each glass's atoms and volume at 0 K. Springs kept the hot anions from pairing. So fast a quench leaves more disorder than a real glass has, and the composition may really crystallise or unmix.", "cells": 6, "density": {"method": "The volume that VASP's r²SCAN+rVV10 gave after the learned potential's quench.", "known_error": "It was 4% from the measured density (root mean square) in 45 oxide glasses and dense films.", "caution": "Some of these results are doubtful; see the notes after them.", "g_per_cm3": 2.42, "notes_on_the_results": {"caution": ["In cell 4, 12% of the volume lies over 2.2 Å from any atom, where another cell of this glass has 4%. Such holes can put the density, the conductivity and the dielectric constants far under a dense film's."]}}, "thermal_conductivity": {"method": "Calculated by the harmonic theory of Allen and Feldman, in r²SCAN+rVV10 without spin, by our plane-wave PAW DFT code. That relaxed each cell's atoms again at its volume, to 0.003 eV/Å, and found its force constants by perturbation theory, at 500 eV and Γ. They were interpolated to 4×4×4 wavevectors, with the long-ranged forces of the Born charges. A mode's diffusivity sums its couplings to the others by the heat flux, and we gave that sum's delta function a Gaussian's standard deviation of 1.4 to 1.5 meV, which is four spacings of the lower half of the modes. The modes have Bose–Einstein statistics, and the structure is frozen at every temperature. Anharmonicity, the long free paths of sound waves, any electrons' heat and a film's interfaces are left out.", "known_error": "It usually reads low, and it failed its check on films. For about 55 bulk oxide glasses at room temperature, it gave a median 0.8 of the measured value, and 0.65 to 1.1 for eight in ten. About a quarter of those were measured as diffusivities, which we multiplied by our own heat capacities. For 19 oxide and nitride films the median was 0.8 too, but that range was 0.5 to 1.6, and it predicted the changes between one laboratory's films no better than assuming none. In–Zn and In–Ga–Zn oxides read 0.45 to 0.75, and no oxide of Hf or Zr could be checked. Other temperatures are nearly unchecked, and the cold values can be much lower still, as Si₃N₄'s was at 100 K.", "numerical_tests": "In tests on three to fourteen oxide cells each, other k-points, a higher cutoff or HSE06 moved the value at 300 K by under 2%. Twice the atoms moved Al₂O₃'s by 2%, and SiO₂'s by −1 ± 8%. VASP's force constants, with our own sum, agreed within 3% in two cells.", "at_300_k_w_per_m_k": 0.797, "its_standard_error_over_the_cells": 0.02, "by_cell_at_300_k_w_per_m_k": {"1": 0.83, "2": 0.857, "3": 0.8, "4": 0.705, "5": 0.823, "6": 0.768}, "thermal_diffusivity_at_300_k_mm2_per_s": 0.474, "by_temperature_w_per_m_k": {"100 K": 0.412, "150 K": 0.56, "200 K": 0.664, "250 K": 0.739, "300 K": 0.797, "400 K": 0.878, "500 K": 0.93, "600 K": 0.965}}, "minimum_thermal_conductivity": {"method": "Cahill and Pohl's formula, for comparison, with the speeds of sound from Voigt's averages of VASP's r²SCAN+rVV10 elastic constants. For those a learned potential proposed how the ions follow a strain.", "known_error": "For about 75 oxides and nitrides, the value at 300 K was a median 1.0 times the measured one, and 0.7 to 1.6 for eight in ten. Such cells' Young's moduli average about a fifth under the measured ones, so the speeds are probably a tenth low.", "longitudinal_and_transverse_speeds_km_per_s": [5.09, 3.0], "at_300_k_w_per_m_k": 0.91, "at_high_temperature_w_per_m_k": 1.0}, "thermodynamics": {"method": "Our harmonic sums over the same r²SCAN+rVV10 modes of our DFT code, at constant volume.", "known_error": "They weren't checked against measurements. They leave out anharmonicity, expansion, the glass transition and the configurational entropy.", "heat_capacity_j_per_g_k": {"100 K": 0.265, "150 K": 0.402, "200 K": 0.517, "250 K": 0.613, "300 K": 0.694, "400 K": 0.818, "500 K": 0.903, "600 K": 0.962}, "vibrational_entropy_at_300_k_j_per_k_and_mole_of_atoms": 15.3, "zero_point_energy_mev_per_atom": 101.0}, "vibrations": {"method": "Our sums over the same harmonic r²SCAN+rVV10 modes and Allen–Feldman diffusivities of our DFT code, with the cells pooled. A participation ratio is 1 where all atoms share a mode's energy equally.", "known_error": "They weren't checked against measurements. In four cells of various glasses, VASP's wavenumbers agreed within about 5 cm⁻¹ (root mean square). So small a cell describes the lowest band poorly, and overstates a localised mode's participation ratio.", "columns": ["per cent of the modes", "their mean diffusivity in mm²/s", "per cent of the conductivity at 300 K", "their mean participation ratio at Γ", "per cent of the infrared intensity at Γ, by the Born charges of every cell"], "by_wavenumber_per_cm": {"0 to 100": [7.9, 0.761, 20.7, 0.33, 0.2], "100 to 200": [12.4, 0.673, 27.8, 0.44, 0.7], "200 to 300": [11.1, 0.541, 18.6, 0.47, 0.9], "300 to 400": [12.6, 0.399, 14.0, 0.46, 3.5], "400 to 500": [11.5, 0.298, 8.3, 0.44, 10.4], "500 to 600": [6.0, 0.243, 3.0, 0.34, 3.4], "600 to 700": [4.7, 0.316, 2.4, 0.37, 2.6], "700 to 800": [6.3, 0.283, 2.3, 0.29, 3.9], "800 to 900": [5.8, 0.142, 0.9, 0.2, 5.4], "900 to 1000": [3.0, 0.049, 0.1, 0.08, 10.1], "1000 to 1100": [8.4, 0.165, 0.8, 0.18, 40.5], "1100 to 1200": [7.3, 0.269, 0.8, 0.23, 14.8], "1200 to 1300": [2.7, 0.219, 0.2, 0.12, 3.5], "1300 to 1400": [0.2, 0.009, 0.0, 0.02, 0.2]}}, "dielectric_response": {"method": "Perturbation theory in r²SCAN+rVV10 by our DFT code, on a shifted 2×2×2 mesh, with the ions' part from the harmonic modes at Γ. One soft mode can dominate that part in a cell, so these are medians over every cell.", "known_error": "These weren't themselves checked against measurements. In 356 oxide cells both constants were a median 2% above those of a method in VASP, whose static constant erred by about 25% against measured oxides. That one was 1.6 to 1.8 times too high for five of nine films with much La or Zr, and only 0.4 to 0.6 of the four highest measured constants, those of Nb₂O₅, SrTa₂O₆, LaLuO₃ and a bismuth borate.", "electronic_dielectric_constant": 2.2, "static_dielectric_constant": 4.39, "mean_born_charges_e": {"O": -1.59, "P": 3.39, "Si": 3.21, "Zn": 1.88}}, "run_times": ["r²SCAN+rVV10 relaxation, perturbation theory with a field and Allen–Feldman sums in our DFT code, 6 runs (98 to 103 atoms): 378 to 869 s each on 16 vCPUs (AMD EPYC)."]}